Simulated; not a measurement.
{"formula": "Y2RuRhZn", "space_group": "Imm2", "property": "optical response and colour of a metal", "method": {"name": "r²SCAN", "program": "dft", "known_error": "In our tests on 21 metals, its reflectance near 633 nm missed the measured one by 4 percentage points in the median, but by 19 to 28 in copper, TiN and AuAl₂, and in an earlier test by 38 in VN."}, "notes": ["The spectrum is that of independent particles, without local fields or spin–orbit coupling. The free electrons' damping isn't calculated, but taken as 0.1 eV. The transitions between bands are smeared by 0.1 eV, and their lifetimes, which would smooth peaks and dips, are left out.", "A reflectance is a flat surface's at normal incidence, and the colour is that of its mirror reflection in daylight. They and ε are means over polarisations. The film is free-standing and has that mean ε, and the sunlight is AM1.5G. The sphere is far smaller than the wavelength, and a value for a range is a mean over photon energy. The dip is the lowest clear local minimum from 390 to 750 nm, and its place is only rough.", "The lowest plasmon is taken as the first energy at which ε₁ rises through zero with an ε₂ under 2, or under 5 if that zero is sharp. The strongest peak of energy loss can lie far higher. Over 8 eV ε₁ often grazes zero, so the plasmon can be many eV wide, and another zero could have counted. Its energy hasn't been tested against measurement."], "structure": {"cell": {"a": 4.127, "b": 8.205, "c": 5.827}, "sites": [["Y", "4d", 0, 0.2927, 0], ["Ru", "2a", 0, 0, 0.275], ["Rh", "2a", 0, 0, 0.7301], ["Zn", "2b", 0, 0.5, 0.5085]], "relaxed_in": "r²SCAN", "starting_structure": "a calculated one from the Open Quantum Materials Database"}, "values": {"unscreened_plasma_energy_of_free_electrons_eV": 3.74, "least_unscreened_plasma_energy_over_polarisations_eV": 3.62, "polarisation_of_plasmon_and_onset": "none, as they are those of the mean ε", "lowest_plasmon_eV": 12.47, "interband_onset_eV": null, "reflectance_percent": {"450 nm": 51, "550 nm": 47, "633 nm": 52, "650 nm": 52}, "permittivity_at_633_nm": {"ε1": 0.02, "ε2": 17}, "dip_in_reflectance": {"wavelength_nm": 520, "reflectance_percent": 45}, "interband_ε2": {"0.5 eV": 45, "0.75 eV": 60, "1 eV": 33, "1.25 eV": 25, "1.5 eV": 24, "2 eV": 16, "3 eV": 19, "5 eV": 5.9}, "colour_CIELAB": {"L*": 75, "a*": 6, "b*": -2, "C*": 6}, "sunlight_absorbed_by_an_opaque_piece_percent": 44, "daylight_through_a_10_nm_film_percent": 29, "width_of_hyperbolic_range_eV": 0.0, "absorption_of_a_small_sphere_in_water_um2_per_um3": {"400 to 700 nm": 14, "700 to 1350 nm": 5.5}, "mean_interband_ε2_from_800_to_2500_nm": 37}, "ground_state": {"method": "r²SCAN", "program": "dft", "energy_above_hull_meV_per_atom": 12, "magnetic_order": "none"}, "notes_on_the_results": {"notes": ["The free electrons' plasma energy is 3.74 eV (3.8 along a, 3.8 along b and 3.6 along c). The mean ε₁ first rises through zero at 0.51 eV, but with an ε₂ of 56 that is too damped to count as a plasmon. The lowest zero that is sharp, or has little loss, is the plasmon at 12.47 eV.", "Up to 8 eV, the mean ε₂ of the transitions between bands has local peaks of 61 at 0.7 eV and 19 at 2.9 eV. It is already over 1 at 0.3 eV, the lowest energy that is looked at, so no onset is given. A clear window, in which it stays under 1 just above the plasmon, is looked for only where the plasmon lies under 5 eV.", "At 633 nm, by axis, ε is −7.0 + 17i along a, 6.0 + 15i along b and 1.0 + 18i along c. Depending on the polarisation, it reflects 60% along a, 44% along b and 51% along c, a contrast of 16 points.", "The absorption of a small sphere of it in water has no strong, clear peak between 0.5 and 5 eV, but rises to 83 μm² per μm³ by 5 eV. The sphere's plasmon needs ε₁ near −3.5 and a small ε₂.", "From 0.70 eV to 2.37 eV, ε₁ is negative for one polarisation and positive for another, and that is the widest of several such stretches. But to count as hyperbolic it has to be larger in size than ε₂ in both, and no such range is 0.05 eV wide. Within that stretch it comes nearest at 2.00 eV, where ε is −6.6 + 16i along a, 6.5 + 15i along b and 0.91 + 18i along c."]}, "run_times": {"this_property": ["r²SCAN single point with independent-particle optics (5 atoms, 648 k-points, 50 empty bands, k·p interpolation between the k-points): 23 min on 4 vCPUs (AMD EPYC)."]}}